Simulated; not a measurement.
{"material": "amorphous SiO₂/largely crystalline HfO₂ with an oxide layer of 50% Lu and 50% Mo", "family": "dipole layers between amorphous silica and largely crystalline hafnia", "design": {"dopant": "Lu", "codopant": "Mo", "share": 50}, "added_cations_1e14_per_cm2": {"Lu": 3.63, "Mo": 3.63}, "method": "Learned potentials made this structure. NEP89 quenched the two films, and PET-MAD relaxed them, and then, with every mass set to 25 u, melted the middle of the stack at 5000 K, held it at 3200 K for 4.5 ps, cooled it to 1400 K in 9 ps and then to 100 K, and relaxed it. r²SCAN at 500 eV (PAW, Γ point, dipole correction) then relaxed it for up to 12 steps, towards 0.12 eV/Å. Atoms tagged 0 stayed where the potentials put them, and those tagged 2 moved as one body. The undoped stacks' and crystalline oxides' values were calculated beforehand in the DFT code, with the same PAW files. A threshold shift is the vacuum step of a blank, which is the same stack with a layer of HfO₂, less this stack's.", "check_against_measurements": "This method missed its check: for six elements, differences between mean shifts were 0.32 V off, where 0.25 was allowed and predicting no change gives 0.44. That supports a large change's direction, and not its size. The other quantities are unchecked. No measured shift was compared for Lu. No measured shift was compared for Mo.", "limits": "There is no silicon channel, gate metal or fixed charge, and the layer was put at the interface by hand. The potentials have no explicit long-range electrostatics. PET-MAD's energies favour large dipoles more than r²SCAN's do, so it probably exaggerates differences between layers. The slab's free faces can set its gap. The melt's height is fixed by an assumed volume for each oxide, which the added thickness mostly repeats.", "note": "This is one small glass. Its step scatters from glass to glass by 0.6 to 1.2 V, depending on the layer, so only the mean of many is a prediction. A state's shares are as the DFT code divides it among the atoms, and another division would give other shares.", "zero_of_the_shifts": "The blank only adds HfO₂ to HfO₂, which should shift nothing, yet its vacuum step lies 0.26 ± 0.05 V from that of the stack with no layer, for an unknown cause. So the zero of these shifts is unsure by about that much, and those from the blank were mostly more negative than the measured ones. This layer's mean shift is negative from the blank and positive from the stack with no layer, so the calculation doesn't show which way it moves a threshold.", "threshold_shift_of_all_cells_V": {"mean": -0.122, "standard_error": 0.081, "cells": 127, "mean_from_the_stack_with_no_layer": 0.147}, "r2SCAN": {"vacuum_step_hafnia_less_silica_eV": 0.842, "slab_gap_eV": 0.857, "highest_filled_state_shares": {"O": 0.96, "Si": 0.0, "Hf": 0.04, "Lu": 0.0, "Mo": 0.0}, "lowest_empty_state_shares": {"O": 0.42, "Si": 0.02, "Hf": 0.01, "Lu": 0.01, "Mo": 0.55}, "threshold_shift_V": -2.237, "largest_force_left_eV_per_angstrom": 0.091, "dopants": {"Lu": {"effective_coordination_number": 6.37, "oxygen_bond_angstrom": 2.263, "share_of_its_oxygens_on_Si": 0.18, "share_of_its_oxygens_on_Hf": 0.5}, "Mo": {"effective_coordination_number": 4.05, "oxygen_bond_angstrom": 1.795, "share_of_its_oxygens_on_Si": 0.18, "share_of_its_oxygens_on_Hf": 0.35}}, "Si_O_Si_bridges": 44, "oxygens_on_one_Si": 8, "O_O_bonds": 0}, "structure_from_the_learned_potentials": {"cell_angstrom": [10.5, 10.5, 30.0], "elements": "O O Si O Si O O O O O Si Si O O O O O O O Si O O Si O O O O O Si O O O O Si O Si O Si O O Si O O O Si O O O Si O Si Si Si Si Si O O O O O O O O O Si Si Si Si O Si O Si O O O Hf O O O O O O O Hf Hf O O O O O Hf Hf O O O O O O Hf Hf O O Hf O Hf O O Hf Hf O Hf Hf O O Hf O Hf O O Hf O O O O O O Hf O Hf O O Hf O O O Hf O Hf Hf O O Hf Hf O Lu O O Lu O O Lu Lu Mo O O O O Mo O Mo O O O Mo O O O O O O", "tags": "11101100100001111100010011001010101110101001101101000000001100000111111121221212111222211121221111211111122112211222122221212222112211121122211211111111111111111111111111", "positions_angstrom": [[1.793, 3.677, 12.015], [10.088, 4.022, 9.014], [2.066, 0.579, 9.523], [2.556, 7.418, 8.75], [1.378, 2.078, 11.955], [6.556, 3.343, 13.092], [2.048, 0.667, 7.923], [3.734, 3.728, 5.989], [1.543, 9.592, 9.868], [0.396, 8.59, 7.705], [4.088, 7.032, 8.399], [5.14, 9.681, 6.87], [4.251, 5.845, 7.312], [2.428, 0.969, 12.478], [6.489, 8.053, 13.075], [5.934, 5.648, 18.907], [0.212, 7.498, 10.115], [0.167, 4.307, 14.446], [7.866, 5.01, 7.6], [4.957, 4.532, 6.673], [5.914, 10.472, 8.072], [8.148, 0.054, 9.44], [1.022, 4.642, 8.563], [4.654, 8.32, 7.609], [6.517, 1.91, 10.609], [6.689, 8.716, 10.343], [7.579, 8.41, 7.901], [7.849, 2.363, 8.339], [10.287, 2.756, 14.379], [9.134, 9.117, 5.828], [0.272, 2.026, 15.781], [1.551, 3.405, 7.651], [7.6, 4.279, 9.939], [1.189, 8.236, 9.053], [8.774, 7.573, 11.804], [10.373, 7.595, 11.69], [10.177, 9.607, 16.765], [7.139, 3.821, 8.419], [5.031, 4.108, 11.112], [9.204, 5.132, 5.457], [0.955, 4.922, 11.423], [6.347, 9.361, 5.795], [3.873, 10.435, 6.197], [1.671, 5.15, 9.954], [7.17, 7.74, 11.606], [7.524, 7.031, 5.714], [6.693, 6.222, 11.317], [1.2, 1.691, 10.36], [2.306, 0.413, 6.339], [3.591, 0.69, 10.119], [7.704, 5.474, 6.051], [7.001, 9.549, 8.895], [0.225, 5.644, 5.845], [2.143, 3.384, 6.109], [7.676, 8.526, 6.275], [5.615, 3.677, 7.89], [6.231, 4.824, 5.645], [2.024, 1.841, 5.606], [4.721, 6.452, 9.746], [9.061, 2.241, 10.665], [0.423, 7.21, 5.388], [0.58, 5.734, 7.438], [1.295, 9.807, 5.673], [1.266, 4.502, 5.28], [0.193, 8.676, 6.113], [5.199, 5.71, 11.096], [9.132, 3.815, 10.271], [7.874, 1.591, 9.784], [9.858, 4.612, 11.456], [5.812, 2.811, 11.791], [4.811, 1.663, 12.342], [3.802, 0.614, 11.726], [9.142, 6.892, 22.885], [5.219, 7.295, 16.835], [7.393, 9.645, 24.659], [5.645, 8.356, 24.279], [3.928, 5.648, 21.033], [2.147, 4.373, 22.696], [3.42, 6.16, 15.456], [3.897, 1.962, 24.718], [5.114, 0.814, 18.703], [3.232, 3.654, 14.409], [7.359, 5.471, 21.066], [9.149, 3.114, 24.283], [0.394, 0.529, 23.185], [5.651, 4.364, 22.699], [0.398, 1.963, 24.712], [9.269, 3.544, 19.592], [8.503, 3.384, 16.816], [3.796, 0.336, 21.063], [9.143, 8.357, 24.278], [9.124, 5.542, 20.089], [3.89, 9.647, 24.653], [7.394, 7.205, 24.706], [2.277, 7.778, 19.908], [6.886, 5.464, 15.033], [1.762, 3.72, 19.63], [5.07, 3.556, 16.671], [7.394, 5.774, 23.179], [10.314, 3.582, 17.652], [7.481, 0.872, 21.027], [1.395, 7.062, 16.648], [3.413, 9.326, 19.59], [7.918, 1.001, 18.328], [2.177, 5.739, 20.169], [3.892, 7.207, 24.705], [3.894, 4.402, 24.651], [9.115, 1.602, 19.981], [6.267, 2.06, 17.783], [0.39, 9.648, 24.65], [3.893, 5.776, 23.179], [5.59, 4.571, 20.541], [3.082, 1.626, 16.318], [7.399, 1.96, 24.72], [3.895, 0.529, 23.191], [0.396, 4.403, 24.647], [7.111, 3.442, 15.003], [5.648, 9.615, 22.701], [2.145, 6.895, 22.881], [5.649, 3.111, 24.286], [2.147, 1.643, 22.897], [10.133, 5.542, 18.203], [5.644, 6.889, 22.889], [0.338, 5.894, 20.993], [2.142, 9.619, 22.695], [9.147, 4.368, 22.696], [2.148, 3.114, 24.281], [5.648, 1.64, 22.904], [2.233, 1.982, 20.495], [6.461, 2.963, 19.611], [9.145, 1.643, 22.899], [7.396, 0.526, 23.192], [0.36, 1.224, 20.961], [8.454, 7.28, 19.148], [2.306, 0.551, 19.046], [2.144, 8.359, 24.275], [10.155, 7.491, 14.887], [5.544, 1.317, 20.595], [0.394, 5.778, 23.174], [7.399, 4.401, 24.654], [9.139, 9.618, 22.699], [6.487, 7.427, 18.508], [6.487, 7.312, 15.205], [0.395, 7.207, 24.701], [1.347, 5.96, 14.719], [2.447, 7.828, 13.603], [4.703, 8.498, 14.722], [9.729, 7.558, 17.329], [0.212, 1.946, 13.031], [6.722, 1.614, 15.88], [8.847, 1.003, 16.373], [1.448, 0.362, 17.097], [4.077, 8.083, 13.154], [0.855, 6.33, 12.3], [4.308, 6.429, 12.313], [3.22, 5.909, 18.288], [4.196, 2.857, 20.76], [3.314, 3.34, 16.083], [7.704, 7.848, 16.638], [10.475, 9.232, 14.415], [1.798, 4.106, 16.758], [1.431, 10.025, 14.914], [3.078, 8.896, 17.494], [3.213, 7.09, 17.004], [0.291, 8.896, 12.574], [10.395, 1.608, 18.227], [8.705, 2.49, 14.383], [9.029, 10.187, 14.47], [4.149, 9.537, 12.063], [5.253, 8.582, 19.482]]}, "structure_after_r2SCAN": {"cell_angstrom": [10.5, 10.5, 30.0], "elements": "O O Si O Si O O O O O Si Si O O O O O O O Si O O Si O O O O O Si O O O O Si O Si O Si O O Si O O O Si O O O Si O Si Si Si Si Si O O O O O O O O O Si Si Si Si O Si O Si O O O Hf O O O O O O O Hf Hf O O O O O Hf Hf O O O O O O Hf Hf O O Hf O Hf O O Hf Hf O Hf Hf O O Hf O Hf O O Hf O O O O O O Hf O Hf O O Hf O O O Hf O Hf Hf O O Hf Hf O Lu O O Lu O O Lu Lu Mo O O O O Mo O Mo O O O Mo O O O O O O", "tags": "11101100100001111100010011001010101110101001101101000000001100000111111121221212111222211121221111211111122112211222122221212222112211121122211211111111111111111111111111", "positions_angstrom": [[1.876, 3.701, 11.912], [10.089, 4.02, 9.002], [2.11, 0.578, 9.517], [2.556, 7.418, 8.75], [1.448, 2.113, 11.883], [6.641, 3.487, 13.013], [2.048, 0.667, 7.923], [3.734, 3.728, 5.989], [1.613, 9.583, 9.858], [0.396, 8.59, 7.705], [4.088, 7.032, 8.399], [5.14, 9.681, 6.87], [4.251, 5.845, 7.312], [2.502, 1.017, 12.416], [6.505, 8.146, 13.007], [5.996, 5.865, 18.691], [0.179, 7.538, 10.09], [0.346, 4.455, 14.151], [7.866, 5.01, 7.6], [4.957, 4.532, 6.673], [5.914, 10.472, 8.072], [8.144, 0.061, 9.436], [1.022, 4.642, 8.563], [4.654, 8.32, 7.609], [6.53, 1.953, 10.595], [6.694, 8.714, 10.314], [7.579, 8.41, 7.901], [7.849, 2.363, 8.339], [10.409, 2.926, 14.231], [9.134, 9.117, 5.828], [0.396, 2.219, 15.633], [1.551, 3.405, 7.651], [7.617, 4.296, 9.926], [1.189, 8.236, 9.053], [8.785, 7.567, 11.788], [10.383, 7.646, 11.676], [10.252, 9.809, 16.58], [7.139, 3.821, 8.419], [5.026, 4.145, 11.085], [9.204, 5.132, 5.457], [0.985, 4.961, 11.433], [6.347, 9.361, 5.795], [3.873, 10.435, 6.197], [1.66, 5.191, 9.932], [7.191, 7.751, 11.578], [7.524, 7.031, 5.714], [6.702, 6.236, 11.312], [1.224, 1.693, 10.308], [2.306, 0.413, 6.339], [3.641, 0.766, 10.072], [7.704, 5.474, 6.051], [7.001, 9.549, 8.895], [0.225, 5.644, 5.845], [2.143, 3.384, 6.109], [7.676, 8.526, 6.275], [5.615, 3.677, 7.89], [6.231, 4.824, 5.645], [2.024, 1.841, 5.606], [4.747, 6.466, 9.73], [9.074, 2.258, 10.657], [0.423, 7.21, 5.388], [0.58, 5.734, 7.438], [1.295, 9.807, 5.673], [1.266, 4.502, 5.28], [0.193, 8.676, 6.113], [5.195, 5.749, 11.11], [9.148, 3.835, 10.276], [7.886, 1.599, 9.788], [9.891, 4.638, 11.444], [5.852, 2.883, 11.781], [4.881, 1.713, 12.348], [3.885, 0.677, 11.681], [9.132, 7.116, 22.659], [5.259, 7.546, 16.736], [7.382, 9.868, 24.432], [5.634, 8.579, 24.053], [3.908, 5.876, 20.789], [2.136, 4.596, 22.469], [3.471, 6.449, 15.346], [3.886, 2.186, 24.491], [5.105, 0.934, 18.548], [3.467, 3.922, 14.231], [7.337, 5.692, 20.856], [9.138, 3.337, 24.057], [0.383, 0.752, 22.958], [5.64, 4.587, 22.472], [0.388, 2.186, 24.486], [9.28, 3.75, 19.442], [8.694, 3.669, 16.617], [3.774, 0.578, 20.848], [9.132, 8.58, 24.051], [9.136, 5.739, 19.965], [3.879, 9.87, 24.427], [7.383, 7.428, 24.479], [2.305, 7.985, 19.545], [6.924, 5.698, 14.948], [1.673, 3.903, 19.298], [5.115, 3.808, 16.589], [7.384, 5.996, 22.953], [10.481, 3.81, 17.597], [7.463, 1.09, 20.807], [1.454, 7.316, 16.59], [3.45, 9.586, 19.368], [7.91, 1.232, 18.134], [2.174, 5.971, 19.903], [3.881, 7.43, 24.479], [3.884, 4.625, 24.424], [9.117, 1.808, 19.803], [6.218, 2.203, 17.615], [0.379, 9.871, 24.423], [3.882, 5.999, 22.953], [5.573, 4.803, 20.316], [3.164, 1.909, 16.129], [7.388, 2.184, 24.494], [3.884, 0.752, 22.965], [0.385, 4.626, 24.42], [7.275, 3.691, 14.918], [5.638, 9.838, 22.474], [2.134, 7.118, 22.655], [5.638, 3.334, 24.059], [2.136, 1.866, 22.67], [10.236, 5.772, 18.102], [5.633, 7.112, 22.662], [0.374, 6.112, 20.793], [2.131, 9.842, 22.469], [9.136, 4.591, 22.469], [2.137, 3.338, 24.055], [5.637, 1.863, 22.677], [2.224, 2.208, 20.296], [6.419, 3.16, 19.396], [9.134, 1.866, 22.673], [7.385, 0.749, 22.966], [0.367, 1.432, 20.75], [8.506, 7.493, 19.022], [2.325, 0.806, 18.833], [2.133, 8.582, 24.048], [10.173, 7.638, 14.842], [5.528, 1.552, 20.433], [0.383, 6.001, 22.947], [7.388, 4.624, 24.427], [9.128, 9.841, 22.472], [6.544, 7.658, 18.39], [6.525, 7.535, 15.129], [0.384, 7.43, 24.475], [1.397, 6.15, 14.692], [2.46, 8.002, 13.504], [4.745, 8.738, 14.615], [9.789, 7.779, 17.241], [0.277, 1.997, 12.942], [6.804, 1.884, 15.724], [8.926, 1.271, 16.239], [1.532, 0.604, 16.87], [4.107, 8.189, 13.099], [0.892, 6.404, 12.251], [4.31, 6.499, 12.29], [3.307, 6.033, 18.092], [4.153, 3.1, 20.51], [3.41, 3.626, 15.904], [7.759, 8.082, 16.535], [10.484, 9.399, 14.376], [1.835, 4.418, 16.464], [1.48, 10.194, 14.749], [3.16, 9.202, 17.282], [3.264, 7.35, 16.924], [0.257, 8.97, 12.526], [10.398, 1.791, 18.047], [8.822, 2.715, 14.235], [9.053, 10.38, 14.372], [4.236, 9.596, 11.949], [5.25, 8.771, 19.334]]}, "run_times": ["melt and quench of 2 cells with the learned potential PET-MAD, 64 runs (170 atoms): 2,502 to 6,261 s each on 4 vCPUs (AMD EPYC, Intel Xeon).", "r²SCAN relaxation, 128 runs (170 atoms): 121 to 1,230 s each on 16 vCPUs (AMD EPYC, Intel Xeon).", "HSE06 single point, 4 runs (170 atoms): 420 to 879 s each on 16 vCPUs (AMD EPYC)."]}